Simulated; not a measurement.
{"formula": "CoF2", "space_group": "Fm-3m", "property": "dielectric response", "method": {"name": "r²SCAN+U (U = 2.3 eV on Co) finite displacements for the vibrations and the Born charges, by forces and Berry phases, and HSE06 perturbation theory for the electronic permittivity, at 0 K, in its magnetic order and averaged over that order's domains", "program": "dft", "known_error": "In our tests of this method on magnetic insulators in which HSE06 gave a value, most of them with a U, the electronic permittivity was typically 5% from the measured one (12 crystals, whose mean errors reached 10%), and the static one typically 7% (15, many measured at room temperature, whose mean errors reached 21%)."}, "notes": ["Perturbation theory here doesn't take r²SCAN with spin, so the electronic permittivity is HSE06's, on the same structure.", "The indices and the reflectance, at normal incidence, hold well below the gap and above the vibrations, and the polarisability is by Clausius and Mossotti's relation.", "The listed frequencies are harmonic, at Γ and transverse, with each degenerate set given once. Stability away from Γ wasn't calculated.", "The remaining notes are on the crystal's structure and ground state.", "In our tests on five chlorides and bromides, the gap in r²SCAN with a U was up to 1.5 eV too narrow. We have tested no fluoride, whose gap may be several eV too narrow.", "r²SCAN+U can choose the wrong magnetic order, or give one to a crystal that really has none."], "caution": "The crystal's structure or ground state is in some doubt; see the notes after the results.", "structure": {"cell": {"a": 4.982}, "sites": [["Co", "4a", 0, 0, 0], ["F", "8c", 0.25, 0.25, 0.25]], "relaxed_in": "r²SCAN+U (U = 2.3 eV on Co)", "starting_structure": "a calculated one from the Materials Cloud three-dimensional crystals database, as copied in the data set Massive Atomic Diversity"}, "values": {"static_permittivity": 8.27, "electronic_permittivity": 2.62, "ionic_permittivity": 5.64, "refractive_index": 1.62, "principal_refractive_indices": [1.619, 1.619, 1.619], "birefringence": 0.0, "reflectance_below_the_gap": 0.056, "electronic_polarisability_Å3_per_formula_unit": 2.59, "static_permittivity_tensor": [[8.27, 0, 0], [0, 8.27, 0], [0, 0, 8.27]], "electronic_permittivity_tensor": [[2.62, 0, 0], [0, 2.62, 0], [0, 0, 2.62]], "born_charges_e": [{"site": "Co", "mean": 2.33}, {"site": "F", "mean": -1.17}], "infrared_active_frequencies_cm-1": [258], "permittivity_that_each_adds": [5.64], "other_optical_frequencies_cm-1": [386], "highest_polar_longitudinal_frequency_cm-1": 458}, "measured": ["Measured on CoF2 (rutile, P42/mnm): electronic permittivity 2.25 (single crystal, in the basal plane, 300 K, infrared reflectivity).", "Measured on CoF2 (P42/mnm): refractive index 1.547 (at 589 nm, along c).", "Measured on CoF2 (P42/mnm): refractive index 1.52 (at 589 nm, in the basal plane).", "Measured on CoF2 (rutile, P42/mnm): static permittivity 4.91 (single crystal, along c, 300 K, infrared reflectivity).", "Measured on CoF2 (rutile, P42/mnm): static permittivity 5.79 (single crystal, in the basal plane, 300 K, infrared reflectivity)."], "ground_state": {"method": "r²SCAN+U", "program": "dft", "energy_above_hull_meV_per_atom": 36, "magnetic_order": "antiferromagnetic"}, "notes_on_the_results": {"notes": ["The ions' part of the static permittivity comes from the vibration at 258 cm⁻¹, whose kinetic energy is 61% F and 39% Co.", "The lowest optical vibration's kinetic energy is 61% F and 39% Co, and the highest one's 100% F.", "The structure's symmetry forbids piezoelectricity.", "For comparison, the crystal was relaxed again and calculated wholly in PBEsol, with a U of 3.32 eV on Co. Its volume there is 0.7% smaller. That gives a mean electronic permittivity of 3.06 and a static one of 9.23, with the lowest vibration at 251 cm⁻¹. That relaxation, and any run in PBEsol with phonons or Berry phases, count in this record's times, but not in its values.", "The remaining notes are on the crystal's structure and ground state.", "The crystal lies 36 meV per atom above another structure of this formula, a measured one (COD 2103614) in space group P4_2/mnm."]}, "run_times": {"this_property": ["r²SCAN+U finite-difference Γ-point phonons with their ground state (12 atoms, 75 k-points, spin-polarised): 2.7 min on 16 vCPUs (AMD EPYC).", "r²SCAN+U single point with Berry-phase polarisation, 3 runs (12 atoms, 5×5×5 k-mesh, spin-polarised): 27 to 77 s each on 4 vCPUs (AMD EPYC), summing to 2.8 min.", "r²SCAN+U single point with Berry-phase polarisation, 2 runs (12 atoms, 5×5×5 k-mesh, spin-polarised): 42 to 69 s each on 16 vCPUs.", "HSE06 single point (12 atoms, 16 k-points, spin-polarised): 24 s on 16 vCPUs (AMD EPYC).", "HSE06 DFPT permittivity and Born charges with their ground state (12 atoms, 16 k-points, spin-polarised): 2.5 min on 16 vCPUs (AMD EPYC).", "PBEsol+U single point, 5 runs (12 atoms, spin-polarised): from 5 s (75 k-points) to 8 s (400 k-points) on 4 vCPUs (AMD EPYC), summing to 30 s.", "PBEsol+U search for the lowest filling of the orbitals, 2 runs (12 atoms, 16 k-points, spin-polarised, light settings): 2 to 4 s each on 4 vCPUs (AMD EPYC).", "PBEsol+U relaxation (12 atoms, 75 k-points, spin-polarised, 5 steps): 9 s on 4 vCPUs (AMD EPYC).", "PBEsol+U single point with band energies, 3 runs (12 atoms, 400 k-points, spin-polarised): from 10 s (bands at 26 k-points) to 15 s (bands at 30 k-points) on 4 vCPUs (AMD EPYC), summing to 40 s.", "PBEsol+U DFPT Γ-point phonons, permittivity and Born charges with their ground state (12 atoms, 75 k-points, spin-polarised): 1.7 min on 16 vCPUs (AMD EPYC).", "Together these used 2.7 vCPU-hours."]}}